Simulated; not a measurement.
{"formula": "KHg2AlSe4", "space_group": "I222", "property": "refractive index and optical absorption", "method": {"name": "r²SCAN+rVV10 by independent particles, moved to HSE06's gap, without excitons, local fields, phonons or spin–orbit coupling", "program": "dft", "known_error": "In our tests on 54 crystals with direct gaps over 1.2 eV, it missed the refractive index measured below the gap by 3% on average, while Abbe numbers were about a quarter too high, and absorption near the edge was often only half the measured."}, "notes": ["If p, d or f levels of Hg form a band edge, spin–orbit coupling mixes them, which can brighten a weak or forbidden transition, though not one that parity forbids, and can shrink the spread between polarisations.", "The onsets share the error of HSE06's gap. In our tests on 150 semiconductors to which it gave 1 to 4 eV, HSE06 missed the measured gap by 0.3 eV on average, and was up to about 1 eV too narrow in ionic ones.", "The remaining notes are on the crystal's structure and ground state.", "The gap in r²SCAN+rVV10 is typically 20 to 30% too narrow, by our tests."], "values": {"refractive_index_at_long_wavelengths": 2.46, "electronic_permittivity": 6.04, "refractive_index_at_589_nm": 2.69, "refractive_index_at_589_nm_by_polarisation": {"along a": 2.95, "along b": 2.71, "along c": 2.37}, "birefringence_at_long_wavelengths": 0.482, "birefringence_at_589_nm": 0.584, "abbe_number": null, "onset_of_direct_absorption_at_1_per_μm_eV": 2.43, "onset_above_band_gap_eV": 0.52, "onset_of_direct_absorption_at_10_per_μm_eV": 3.18, "direct_absorption_at_589_nm_per_μm": 0, "efficiency_of_an_ideal_solar_cell_0.5_μm_thick_by_direct_absorption_percent": 11.3}, "structure": {"cell": {"a": 6.74, "b": 7.927, "c": 8.554}, "sites": [["K", "2a", 0, 0, 0], ["Hg", "4j", 0, 0.5, 0.1815], ["Al", "2c", 0, 0, 0.5], ["Se", "8k", 0.2018, 0.1839, 0.3435]], "relaxed_in": "r²SCAN+rVV10", "starting_structure": "a calculated one from the Alexandria database"}, "ground_state": {"method": "r²SCAN+rVV10", "program": "dft", "energy_above_hull_meV_per_atom": 26, "magnetic_order": "none"}, "notes_on_the_results": {"notes": ["Every transition is moved up by 0.57 eV, which makes the least direct gap 2.17 eV, as in HSE06. The band gap in HSE06 is 1.90 eV, and without phonons nothing is absorbed between the two.", "The transition across r²SCAN+rVV10's least direct gap, at Γ, is weak: its Kane energy 2|p|²/m is 0.83 eV, as a mean over polarisations (0.00 along a, 0.00 along b and 2.5 along c). The first transition at that point whose mean Kane energy is 1 eV or more lies 0.49 eV higher.", "Some polarisation reaches 1 per μm at 2.21 eV, and at 2.64 eV all of them do, a spread of 0.42 eV. By axis, it is first reached at 2.51 eV along a, 2.64 eV along b and 2.21 eV along c.", "Up to 9 eV, the mean ε₂, smoothed by 0.1 eV, has peaks of 8.6 at 4.7 eV and 8.6 at 5.7 eV.", "The mean index rises by 0.2096 from 656 to 486 nm, for an Abbe number of 8.0, which doesn't count, since the crystal absorbs at or near those wavelengths.", "Sunlight (AM1.5G) offers 16.9 mA/cm² above the band gap of 1.90 eV, of which a film 500 nm thick on a mirror, with no reflection at its front, absorbs 7.8 by direct transitions. With only the radiative loss of a perfect absorber with that gap, a film's efficiency would be 11.3%."]}, "run_times": {"this_property": ["HSE06 single point with band energies (8 atoms, 4×4×4 k-mesh, bands at 1 k-point): 34 s on 16 vCPUs (Intel Xeon).", "r²SCAN+rVV10 single point with independent-particle optics (8 atoms, 96 k-points, 48-point k-mesh for the optics, 99 bands, k·p interpolation between the k-points): 80 s on 4 vCPUs (Intel Xeon).", "r²SCAN+rVV10 single point with independent-particle optics (8 atoms, 96 k-points, 1 k-point for the optics, 16 empty bands): 41 s on 4 vCPUs (Intel Xeon).", "Together these used 17 vCPU-minutes."]}}